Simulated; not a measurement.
{"formula": "TbB4", "space_group": "P4/mbm", "property": "the elastic constants, and the bulk, shear and Young's moduli", "method": {"name": "small strains, starting from the crystal as relaxed in vdW-DF3-opt2", "program": "VASP 6.6.1", "run_in": "vdW-DF3-opt2", "as_run": ["VASP strained the relaxed crystal, in vdW-DF3-opt2."], "in_general": "The cell is strained slightly along each independent direction, its atoms are relaxed, and the elastic constants are read from the stresses, in the ground state's own method and magnetic order. The moduli are Hill's means for a dense polycrystal at 0 K. They say how a perfect crystal gives at first, and nothing of when it yields or breaks. Our DFT code, VASP or ABINIT gives the forces and stresses, and our own scripts fit the constants to them. Outside our DFT code they also relax the atoms, and they correct VASP's stress for its cutoff.", "caveats": ["Our PAW files hold the 4f electrons of Tb in the core, as those of a trivalent ion, so its 4f moments and levels are left out unless a method treats that shell by name."]}, "notes": ["VASP strained the relaxed crystal, in vdW-DF3-opt2."], "structure": {"cell": {"a": 7.087, "c": 4.011}, "sites": [["Tb", "4g", 0.1826, 0.6826, 0], ["B", "4e", 0, 0, 0.203], ["B", "4h", 0.4129, 0.9129, 0.5], ["B", "8j", 0.0388, 0.1763, 0.5]], "relaxed_in": "vdW-DF3-opt2", "starting_structure": "a measured one from the Crystallography Open Database"}, "values": {"bulk_modulus_in_GPa": 186, "shear_modulus_in_GPa": 149, "Young's_modulus_in_GPa": 354}, "notes_on_the_results": {"notes": ["Elastic constants in GPa (atoms relaxed under strains of about 2%, x along a and y in the plane of a and b): C₁₁ = 455, C₁₂ = 82.4, C₁₃ = 40.0, C₃₃ = 444, C₄₄ = 119, C₆₆ = 135.", "A polycrystal, by Hill's mean: bulk modulus 186 GPa, shear modulus 149 GPa, Young's modulus 354 GPa, Poisson's ratio 0.18."]}, "run_times": {"this_calculation": ["The learned potential PET-OMat, finite-difference Hessian to precondition DFT's relaxation, 4 runs (20 atoms): 10 to 11 s each on 4 vCPUs (AMD EPYC), summing to 43 s.", "VASP, vdW-DF3-opt2 relaxation in a fixed cell for the elastic constants, 4 runs (20 atoms, 896 k-points, 3 steps): 5.3 to 11 min each on 32 vCPUs, summing to 32 min.", "Together these used 17 vCPU-hours."]}}